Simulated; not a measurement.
{"formula": "GdCu2O4", "space_group": "C2/c", "property": "thermal expansion", "method": {"name": "the quasi-harmonic approximation to first order (Grüneisen's relation), by finite displacements in r²SCAN", "program": "The DFT code for the forces and stresses, with our own scripts for the phonons and their sums", "known_error": "In our test of r²SCAN on 31 insulators without moments, mostly simple and all bonded in three dimensions, the mean coefficient near 300 K was typically 9% from the measured one, and nine in ten were within 20%, while the seven whose axes were compared, all uniaxial, were typically 1 × 10⁻⁶/K off along an axis and 4 at worst, which a crystal that expands more may exceed."}, "notes": ["The phonons are frozen waves at 3 special wavevectors, in supercells of up to 28 atoms, with the crystal pulled and pushed by up to 0.8%.", "The modes and the stiffness are kept as at 0 K, so above 300 K a real crystal's coefficient usually rises further than these do.", "The full quasi-harmonic approximation, which lets the crystal soften as it swells and here, as a simplification, takes each frequency as a straight line in the strain, tends to overshoot in insulators.", "The listed modes are at the volume of 0 K, and their Grüneisen parameters are for pressure from all sides. A single mode's is less sure than a group's, above all at a low frequency.", "Left out are defects, melting and other changes of phase, and any anharmonicity beyond the modes' shift with strain.", "The spins are held in their order of 0 K at every temperature, so the change of volume as that order is lost, as in Invar, is left out too, as is their heat capacity.", "Heat's excitation of an ion's low-lying d or f levels isn't calculated, so where such levels are unequally filled the axes can be far off.", "A mean coefficient is over the directions, and at one temperature unless a range is named. The bulk moduli are Reuss's bound. Those at 0 and 300 K are the static lattice's at those temperatures' volumes, so they have only the softening that comes from swelling. The modes are grouped by frequency, and their Grüneisen parameters are weighted by heat capacity. Those, the thermal pressures and any compliances are at the volume of 0 K with zero-point motion, and the mean coefficient is the thermal pressure over three times the modulus there.", "Wavevectors q are in the reciprocal axes of the conventional cell.", "The remaining notes are on the crystal's structure and ground state.", "r²SCAN can choose the wrong magnetic order, or give one to a crystal that really has none."], "caution": "The crystal's structure or ground state is in some doubt; see the notes after the results.", "structure": {"cell": {"a": 7.926, "b": 9.613, "c": 5.656, "beta": 133.74}, "sites": [["Gd", "4e", 0, 0.3754, 0.25], ["Cu", "4a", 0, 0, 0], ["Cu", "4c", 0.25, 0.25, 0], ["O", "8f", 0.1526, 0.178, 0.1901], ["O", "8f", 0.2145, 0.4244, 0.1019]], "relaxed_in": "r²SCAN", "starting_structure": "a calculated one from the Materials Project"}, "values": {"mean_linear_expansion_at_300_K_1e-6_per_K": 6.9, "expansion_by_axis_at_300_K_1e-6_per_K": {"a": 8.7, "b": 5.3, "c": 7.7}, "principal_expansions_at_300_K_1e-6_per_K": [5.3, 6.7, 8.7], "mean_linear_expansion_by_temperature_1e-6_per_K": {"100 K": 2.5, "200 K": 5.4, "300 K": 6.9, "400 K": 7.6, "500 K": 8.0, "700 K": 8.4, "1000 K": 8.6, "1300 K": 8.7}, "mean_linear_expansion_from_300_to_1000_K_1e-6_per_K": 8.2, "fully_quasi_harmonic_expansion_at_300_K_1e-6_per_K": 7.0, "mean_gruneisen_parameter_at_300_K": 1.15, "mean_frequency_by_third_of_the_modes_cm-1": {"lowest": 145, "middle": 328, "highest": 541}, "gruneisen_parameter_by_third_of_the_modes": {"lowest": 1.0, "middle": 1.3, "highest": 1.2}, "part_of_mean_expansion_by_third_of_the_modes_1e-6_per_K": {"lowest": 2.3, "middle": 2.7, "highest": 1.8}, "thermal_pressure_at_300_K_MPa_per_K": 3.4, "zero_point_swelling_percent_of_volume": 0.67, "volume_at_300_K_Å3_per_atom": 11.23, "density_at_300_K_g_per_cm3": 7.36, "static_bulk_modulus_GPa": 167, "bulk_modulus_at_0_K_GPa": 163, "bulk_modulus_at_300_K_GPa": 161, "heat_capacity_at_constant_pressure_at_300_K_J_per_K_mol_atoms": 19.8, "specific_heat_at_300_K_J_per_g_K": 0.397, "calculated_wavevectors": [{"at": "q = (1/2, 1/2, 0)", "percent_of_zone": 50.0, "modes_as_cm-1_and_gruneisen_parameter": [[78, 0.6], [93, 1.1], [98, 0.2], [106, 0.6], [120, 1.0], [136, 0.4], [150, 1.3], [155, 1.5], [165, 0.7], [175, 1.11], [178, 1.2], [185, 1.3], [190, 1.44], [193, 1.55], [205, 0.67], [222, 1.21], [231, 1.24], [288, 1.73], [294, 1.09], [323, 1.52], [325, 1.4], [337, 1.46], [359, 1.39], [382, 1.32], [386, 1.26], [401, 1.04], [416, 1.12], [427, 1.43], [454, 1.52], [467, 1.23], [491, 1.36], [495, 1.32], [496, 1.29], [515, 1.13], [526, 1.31], [554, 1.24], [554, 1.1], [575, 1.12], [604, 1.08], [605, 1.1], [612, 1.09], [616, 1.2]]}, {"at": "q = (0, 0, 1/2)", "percent_of_zone": 25.0, "modes_as_cm-1_and_gruneisen_parameter": [[98, 1.2], [98, 1.2], [109, 0.2], [109, 0.2], [124, 1.0], [124, 1.0], [143, 1.0], [143, 1.0], [169, 1.2], [169, 1.2], [179, 1.43], [179, 1.43], [188, 0.7], [188, 0.7], [216, 1.52], [216, 1.52], [267, 1.12], [267, 1.12], [310, 1.66], [310, 1.66], [325, 1.35], [325, 1.35], [371, 1.31], [371, 1.31], [390, 1.16], [390, 1.16], [421, 1.32], [421, 1.32], [455, 1.3], [455, 1.3], [480, 1.46], [480, 1.46], [518, 1.19], [518, 1.19], [542, 1.23], [542, 1.23], [565, 1.15], [565, 1.15], [605, 1.14], [605, 1.14], [615, 1.07], [615, 1.07]]}, {"at": "q = (1, 0, 1/2)", "percent_of_zone": 25.0, "modes_as_cm-1_and_gruneisen_parameter": [[97, 1.2], [97, 1.2], [106, 0.2], [106, 0.2], [130, 0.9], [130, 0.9], [147, 0.9], [147, 0.9], [162, 0.8], [162, 0.8], [187, 1.18], [187, 1.18], [193, 1.08], [193, 1.08], [203, 1.74], [203, 1.74], [272, 1.06], [272, 1.06], [310, 1.52], [310, 1.52], [335, 1.42], [335, 1.42], [367, 1.37], [367, 1.37], [388, 1.42], [388, 1.42], [404, 1.19], [404, 1.19], [469, 1.43], [469, 1.43], [487, 1.28], [487, 1.28], [508, 1.29], [508, 1.29], [533, 1.25], [533, 1.25], [570, 1.04], [570, 1.04], [603, 1.06], [603, 1.06], [626, 1.16], [626, 1.16]]}]}, "ground_state": {"method": "r²SCAN", "program": "dft", "energy_above_hull_meV_per_atom": 0, "magnetic_order": "antiferromagnetic"}, "notes_on_the_results": {"notes": ["As a check, a set that samples the zone more coarsely (one special wavevector, in a supercell of 28 atoms) gives a mean coefficient of 6.9 × 10⁻⁶/K and a mean Grüneisen parameter of 1.16, both at 300 K. In one direction the two sets' coefficients differ by up to 0.4 × 10⁻⁶/K. Both sets were chosen by the learned potential PET-OMat, which gives 8.3 × 10⁻⁶/K for the mean coefficient at 300 K, on a structure that the potential relaxed and DFT didn't.", "In the coarser set of wavevectors, the Grüneisen parameters of the groups of modes differ by up to 0.03, and their mean frequencies by up to 1%.", "No mode at these wavevectors has a negative Grüneisen parameter.", "In so low a symmetry the expansion's principal directions needn't be the cell's axes. That of the lowest coefficient lies at 90° to a, 0° to b and 90° to c, and that of the highest at 1° to a, 90° to b and 46° to c. At the rate that holds at 300 K, β changes by +0.06° for each 1000 K.", "In DFT the crystal has no imaginary mode at the wavevectors that were calculated for these numbers, near the volume that zero-point motion gives it. It is stable throughout the zone in the learned potential PET-OMat, on a structure that the potential relaxed and DFT didn't.", "A separate calculation of its harmonic spectrum, by frozen waves, found no imaginary mode at its own wavevectors.", "The remaining notes are on the crystal's structure and ground state.", "Without a U, the gap in r²SCAN of a compound with moments on an open d shell can be several times too narrow."]}, "run_times": {"this_property": ["The learned potential PET-OMat, relaxation, and quasi-harmonic phonons in supercells (14-atom unit cell): 2.6 min on 4 vCPUs (AMD EPYC).", "r²SCAN single point, 742 runs (spin-polarised): from 29 s (14 atoms, 360 k-points) to 6.2 min (28 atoms, 196 k-points) on 16 vCPUs, summing to 26 h.", "Together these used 420 vCPU-hours."]}}